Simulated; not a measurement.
{"formula": "Na3UF8", "space_group": "I4/mmm", "property": "magnetic ground state among collinear orders", "method": {"name": "r²SCAN+U (U = 1 eV on uranium)", "program": "dft", "known_error": "On oxides and halides of Ce and uranium we have tested it on only two measured magnets, which are too few to give its error."}, "notes": ["The moments are spins alone, and a site's is that within a sphere whose radius is about 0.4 of its atom's shortest bond.", "The values with spin–orbit coupling rest on a further run, with no atom moved and the spins started along c. All the others leave it out. A small change in an actinide's spin doesn't show that the coupling matters little.", "The moments on uranium are the spins alone, without the orbital moment, which opposes the spin and is usually as large or larger. The real moments on uranium, and their order, may be quite different, or they may vanish.", "In our tests on UO₂, CeO₂ and CeF₃, the gap in r²SCAN+U was about 1 to 3 eV too narrow (against the measured gaps in Chen and Kaltsoyannis, J. Phys. Chem. C 126, 11426, 2022; Lukens et al., Chemical Science, 2023; and Itoh et al., Journal of Luminescence, 2009).", "With spin–orbit coupling a gap in r²SCAN+U is usually too narrow, so it needn't be nearer the real one than the gap without."], "caution": "Some of these results are doubtful; see the notes after them.", "values": {"magnetic_order": "ferromagnetic", "kind_of_order_is_decided_in_this_method": false, "net_moment_μB_per_formula_unit": 1.0, "magnetisation_T": 0.074, "site_moments_μB": {"U": 0.86}, "with_spin_orbit": {"sizes_of_spin_moments_μB": {"U": 0.8}, "net_spin_moment_μB_per_formula_unit": 0.93}, "without_it_on_the_same_k_points": {"sizes_of_spin_moments_μB": {"U": 0.86}, "net_spin_moment_μB_per_formula_unit": 1.0}, "list_of_orders": [{"order": "spins opposed in all of the U–U pairs at 5.41 Å and half at 6.61 Å", "energy_meV_per_magnetic_atom": -0.2}, {"order": "spins opposed in none of the U–U pairs at 5.41 Å and all at 6.61 Å", "energy_meV_per_magnetic_atom": 0.0}, {"order": "parallel spins", "energy_meV_per_magnetic_atom": 0}, {"order": "spins opposed in half of the U–U pairs at 5.41 Å and half at 6.61 Å", "energy_meV_per_magnetic_atom": 0.0}]}, "structure": {"cell": {"a": 5.405, "c": 10.796}, "sites": [["Na", "2a", 0, 0, 0], ["Na", "4d", 0, 0.5, 0.25], ["U", "2b", 0, 0, 0.5], ["F", "16m", 0.2343, 0.2343, 0.3825]], "relaxed_in": "r²SCAN+U (U = 1 eV on uranium)", "starting_structure": "a calculated one from the Materials Project"}, "ground_state": {"method": "r²SCAN+U", "program": "dft", "energy_above_hull_meV_per_atom": 0}, "notes_on_the_results": {"notes": ["By their coarse meshes of k-points, the list's energies can be several meV off.", "The lowest orders that were compared lie within 1 meV per magnetic atom of each other, so in this method the crystal would order only below about 10 K, if at all, unless other pairs of spins couple more strongly.", "The magnetic order is undecided, since the lowest states are too close to rank with confidence. One of them has opposed spins and no net moment, and the values are for another.", "No state is clearly lower than this one, of those found from five collinear starts. The list's distances and energies, per U, are from rougher runs with fewer k-points, on the structure relaxed from parallel spins. With the full k-points, and relaxed only where that promised a gain, the best other state lies 0.1 meV per U lower. That is so slight that parallel spins are shown by convention. The gap depends on the order: in r²SCAN+U and on the same k-points, another state, with opposed spins and no net moment, has a gap that is 0.09 eV wider. The list leaves out the state without moments, which lies at +869.", "The electrons with a U may settle in several states, and this is the lowest that a search found in this cell. The orbitals with a U have less symmetry than the starting structure, and the atoms were free to follow. A run that starts from free atoms' orbitals, with high parallel spins, ends instead in a metal. That lies 35 meV per atom above the lowest state that a search of the orbitals finds, with both on a starting guess that a learned potential had relaxed and DFT hadn't."]}}